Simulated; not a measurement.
{"formula": "Na2Mn(SO4)2", "space_group": "C2/c", "property": "lattice thermal conductivity", "of": {"temperature_K": 300}, "method": {"name": "harmonic phonons by finite displacements in r²SCAN+U", "program": "Our DFT code for the forces and phonopy 4.13 for the interpolation, with our own scripts for the force constants and sums", "known_error": "In our tests of r²SCAN, 11 of 136 crystals with a measured structure had an imaginary mode, and in 7 crystals whose lowest mode was at 20i to 73i cm⁻¹, VASP's lay within 9 cm⁻¹ of it."}, "notes": ["Wavevectors q are in the reciprocal axes of the conventional cell.", "The remaining notes are on the crystal's structure and ground state.", "In our tests on oxides of divalent Mn or Ni, the gap in r²SCAN with a U was mostly too narrow, by up to 1.8 eV.", "r²SCAN+U can choose the wrong magnetic order, or give one to a crystal that really has none."], "caution": "Some of these results are doubtful; see the notes after them.", "values": {"conductivity_W_per_m_K": null}, "structure": {"cell": {"a": 10.067, "b": 8.132, "c": 8.676, "beta": 116.68}, "sites": [["Na", "8f", 0.137, 0.0532, 0.4404], ["Mn", "4e", 0, 0.5789, 0.25], ["S", "8f", 0.1901, 0.2865, 0.1872], ["O", "8f", 0.1111, 0.1277, 0.141], ["O", "8f", 0.1464, 0.3949, 0.0357], ["O", "8f", 0.1464, 0.2389, 0.7308], ["O", "8f", 0.1543, 0.369, 0.3173]], "relaxed_in": "r²SCAN+U (U = 1.7 eV on Mn)", "starting_structure": "a measured one from the Crystallography Open Database"}, "ground_state": {"method": "r²SCAN+U", "program": "our DFT code", "energy_above_hull_meV_per_atom": 1, "magnetic_order": "antiferromagnetic"}, "notes_on_the_results": {"notes": ["No conductivity was calculated, since the Boltzmann equation needs every phonon to be real.", "There are imaginary modes at 1 of the 7 wavevectors that were calculated. The lowest calculated mode is 19i cm⁻¹ at q = (2/3, 0, −1/3). It has 65% of its kinetic energy on O and 27% on Na. O moves furthest. So the crystal would probably distort at 0 K, unless zero-point motion prevents it. Heat can make such a structure stable, which harmonic phonons can't show."]}, "run_times": {"this_property": ["Our DFT code, r²SCAN+U single point, 223 runs (spin-polarised): from 17 s (52 atoms, 3×3×3 k-mesh) to 1.8 min (156 atoms, 9 k-points) on 16 vCPUs, summing to 3.4 h.", "Our DFT code, PBEsol+U single point, 2 runs (52 atoms, spin-polarised): 16 s (16 k-points) and 24 s (72 k-points) on 16 vCPUs (AMD EPYC).", "Our DFT code, PBEsol+U relaxation (52 atoms, 16 k-points, spin-polarised, 6 steps): 22 s on 16 vCPUs (AMD EPYC).", "Our DFT code, PBEsol+U single point with band energies, 3 runs (52 atoms, 72 k-points, spin-polarised): from 45 s (bands at 21 k-points) to 94 s (bands at 76 k-points) on 16 vCPUs (AMD EPYC), summing to 3.1 min.", "Our DFT code, PBEsol+U DFPT permittivity and Born charges with their ground state (52 atoms, 16 k-points, further k-points of its own for the field's response, spin-polarised): 1.9 min on 16 vCPUs (AMD EPYC).", "phonopy, phonon spectrum and thermal properties from given force constants (26 atoms): 9 s on 4 vCPUs (AMD EPYC).", "phonopy, phonon density of states from given force constants (26 atoms): 3 s on 4 vCPUs (AMD EPYC).", "Together these used 57 vCPU-hours."]}}